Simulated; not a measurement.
{"formula": "MoO3", "space_group": "Pc", "property": "dielectric response", "method": {"name": "r²SCAN perturbation theory for the field, and r²SCAN+rVV10 finite displacements for the vibrations, at 0 K", "program": "dft"}, "notes": ["In our tests on crystals that have gaps under 1.5 eV and no Pb or Bi, the electronic permittivity was up to 40% off.", "The indices and the reflectance, at normal incidence, hold well below the gap and above the vibrations, and the polarisability is by Clausius and Mossotti's relation. A single permittivity is a mean over directions, and the single index and the reflectance follow from the mean electronic permittivity. The principal indices are listed lowest first, and the birefringence is their spread.", "Tensors have x along a and y in the plane of a and b, and a Born tensor is that of the atom at its site's listed position, with a row for each direction of the field. An element's sites are numbered in the structure's order.", "The listed frequencies are harmonic, at Γ and transverse, with each degenerate set given once. Stability away from Γ wasn't calculated.", "The remaining notes are on the crystal's structure and ground state.", "The gap in r²SCAN+rVV10 is typically 20 to 30% too narrow, by our tests."], "caution": "Some of these results are doubtful; see the notes after them.", "values": {"static_permittivity": 31.9, "electronic_permittivity": 5.52, "ionic_permittivity": 26.4, "refractive_index": 2.35, "principal_refractive_indices": [1.949, 2.499, 2.554], "birefringence": 0.605, "reflectance_below_the_gap": 0.162, "electronic_polarisability_Å3_per_formula_unit": 7.26, "static_permittivity_tensor": [[7.91, 0, -6.93], [0, 60.8, 0], [-6.93, 0, 27.1]], "electronic_permittivity_tensor": [[4.01, 0, -0.68], [0, 6.52, 0], [-0.68, 0, 6.04]], "born_charges_e": [{"site": "Mo1", "mean": 7.02, "tensor": [[4.92, -0.7, -1.67], [2.13, 8.73, -0.01], [-1.35, 0.56, 7.42]]}, {"site": "Mo2", "mean": 7.09, "tensor": [[3.98, 0.24, -0.73], [-1.68, 9.02, -0.77], [-1.0, 0.65, 8.26]]}, {"site": "O1", "mean": -1.39, "tensor": [[-2.15, 0.9, -0.36], [0.71, -1.19, 0.25], [-0.22, 0.14, -0.82]]}, {"site": "O2", "mean": -2.7, "tensor": [[-1.1, 0.25, 0.38], [0.39, -3.49, -2.63], [0.62, -2.06, -3.52]]}, {"site": "O3", "mean": -3.04, "tensor": [[-0.92, -0.72, 0.83], [-0.78, -4.48, 2.7], [1.02, 2.81, -3.71]]}, {"site": "O4", "mean": -1.37, "tensor": [[-2.2, -0.23, -0.6], [-0.41, -0.86, -0.16], [-0.82, -0.21, -1.06]]}, {"site": "O5", "mean": -2.65, "tensor": [[-1.53, -0.97, 1.12], [-1.22, -3.24, 2.12], [0.89, 1.88, -3.18]]}, {"site": "O6", "mean": -2.96, "tensor": [[-1.02, -0.93, 1.03], [-0.9, -4.48, 2.6], [0.86, 2.5, -3.38]]}], "infrared_active_frequencies_cm-1": [46, 59, 73, 90, 101, 119, 134, 187, 188, 204, 212, 221, 234, 238, 243, 263, 277, 285, 290, 291, 302, 304, 318, 349, 355, 387, 388, 424, 435, 436, 442, 454, 461, 596, 601, 641, 660, 703, 723, 886, 896, 948, 989, 1006, 1022], "permittivity_that_each_adds": [0.47, 0.13, 0.04, 0.09, 0.43, 9.99, 0.01, 0.59, 1.06, 0.15, 0.97, 0.06, 0.69, 1.15, 1.87, 0.07, 0.08, 0.47, 2.55, 0.18, 0.98, 0.1, 0.0, 0.11, 0.07, 0.0, 0.02, 0.12, 0.07, 0.17, 0.01, 0.02, 0.03, 0.04, 1.91, 0.34, 1.1, 0.07, 0.0, 0.06, 0.0, 0.16, 0.01, 0.0, 0.0], "other_optical_frequencies_cm-1": [], "highest_polar_longitudinal_frequency_cm-1": 1022}, "measured": ["Measured on MoO3 (Pnma): electronic permittivity 5.7.", "Measured on MoO3 (Pnma): highest zone-centre phonon 996 cm⁻¹ (298 K, b_u Mo-O stretch, infrared).", "Measured on MoO3 (α, orthorhombic, Pnma): highest zone-centre phonon 995 cm⁻¹ (powder, Raman-active modes only, Raman scattering).", "Measured on MoO3 (Pnma): highest zone-centre phonon 996 cm⁻¹ (298 K, b_u Mo-O1 stretch, infrared spectroscopy).", "Measured on MoO3 (Pnma): refractive index 2.3.", "Measured on MoO3 (Pnma): static permittivity 20 (300 K, average over directions).", "Measured on MoO3 (Pnma): static permittivity 35 (298 K)."], "structure": {"cell": {"a": 8.181, "b": 4.887, "c": 5.328, "beta": 108.12}, "sites": [["Mo", "2a", 0, 0.2286, 0], ["Mo", "2a", 0.5009, 0.2693, 0.7111], ["O", "2a", 0.1972, 0.0832, 0.0931], ["O", "2a", 0.3978, 0.507, 0.939], ["O", "2a", 0.5168, 0.0232, 1.016], ["O", "2a", 0.7051, 0.3889, 0.8134], ["O", "2a", 0.8939, 0.0226, 0.1845], ["O", "2a", 1.023, 0.4658, 0.7001]], "relaxed_in": "r²SCAN+rVV10", "starting_structure": "a calculated one from the Materials Project"}, "ground_state": {"method": "r²SCAN+rVV10", "program": "dft", "energy_above_hull_meV_per_atom": 81, "magnetic_order": "none"}, "notes_on_the_results": {"notes": ["Light that passes straight through the layers has indices of 2.499 and 2.554, which differ by 0.056. The least direct gap is only 1.47 eV in r²SCAN+rVV10, whose gaps are usually too narrow, so the electronic permittivity and the figures that grow with it may be too large. In our tests r²SCAN's ε∞ was 7% above measurement in GaAs, but 29% in Cu₂O, whose band edge has d states.", "For a field straight across the layers the static permittivity is 5.67. Of the 26.4 that the ions add to the mean permittivity, 9.99 comes from the vibration at 119 cm⁻¹ (kinetic energy 63% Mo and 37% O) and 2.55 from that at 290 cm⁻¹ (62% O and 38% Mo). The lowest vibration that adds 0.1 or more is at 46 cm⁻¹ (70% Mo and 30% O), and adds 0.47. The polar vibrations' mean frequency, weighted by what each adds and taken over inverse squares, is 146 cm⁻¹.", "The lowest optical vibration's kinetic energy is 70% Mo and 30% O, and the highest one's 86% O and 14% Mo.", "In this method a strain lowers the structure's energy, so it is mechanically unstable, and these values are for it undistorted.", "The remaining notes are on the crystal's structure and ground state.", "The crystal's relaxation moved far from the starting structure.", "Started from a learned potential's guess instead, DFT relaxes the crystal into another form, with space group Pc and 12.95 Å³ per atom, which is 64 meV per atom lower.", "The crystal lies 81 meV per atom above another structure of this formula, in space group P2_1/c.", "Another structure of this formula, a measured one (COD 9014987) in space group Pnma, lies 57 meV per atom below the crystal."], "on_the_method": {"known_error": "In our tests against measurements, in r²SCAN, electronic permittivities over 5, in transition metals' compounds, were typically 16% too high (12 crystals), and static ones from 20 to 40 were 16% off (20, mostly measured at room temperature)."}}, "run_times": {"this_property": ["r²SCAN+rVV10 finite-difference Γ-point phonons with their ground state (16 atoms, 120 k-points): 8.1 min on 16 vCPUs (Intel Xeon).", "r²SCAN DFPT permittivity and Born charges with their ground state (16 atoms, 120 k-points, further k-points of its own for the field's response): 2.2 min on 16 vCPUs (Intel Xeon).", "Together these used 2.8 vCPU-hours."]}}